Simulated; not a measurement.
{"formula": "(H3O)SO3F", "space_group": "Pnma", "property": "band gap", "method": {"name": "HSE06, without phonons or spin–orbit coupling, but for the values that name the coupling", "program": "dft", "known_error": "In our tests on crystals of molecules or rare-gas atoms, HSE06's gap was 2 to 4.6 eV narrower than our G₀W₀'s and 3.8 narrower than one measured band gap, though 0.3 above one edge of absorption."}, "notes": ["HSE06's band edges were sought on its k-mesh, at points where the ground state's bands lie at or near their edges, and where its own levels pointed to a narrower gap. So a place that symmetry doesn't fix is usually taken from those bands, and is only rough.", "Coordinates of k are in the reciprocal axes of the conventional cell."], "values": {"band_gap_eV": 7.77, "gap_type": "indirect", "valence_top_at": "near k = (0, 0, 0.42)", "conduction_bottom_at": "Γ", "least_direct_gap_eV": 7.83, "least_direct_gap_at": "Γ", "band_gap_with_spin_orbit_eV": 7.77}, "structure": {"cell": {"a": 7.726, "b": 6.338, "c": 7.181}, "sites": [["H", "4c", 0.2322, 0.25, 0.0813], ["H", "8d", 0.0728, 0.1198, 0.1848], ["S", "4c", 0.0464, 0.25, 0.6919], ["O", "4c", 0.1489, 0.25, 0.1853], ["O", "4c", 0.4153, 0.25, 0.9498], ["O", "8d", 0.0606, 0.0594, 0.8024], ["F", "4c", 0.2214, 0.25, 0.5781]], "relaxed_in": "r²SCAN+rVV10", "starting_structure": "a calculated one from the Materials Project"}, "ground_state": {"method": "r²SCAN+rVV10", "program": "dft", "energy_above_hull_meV_per_atom": 0, "band_gap_eV": 6.42, "magnetic_order": "none"}, "notes_on_the_results": {"notes": ["Spin–orbit coupling doesn't change the gap in r²SCAN on this structure, and so is taken not to change HSE06's."]}, "run_times": {"this_property": ["HSE06 single point with band energies (36 atoms, 3×3×3 k-mesh, bands at 8 k-points): 23 s on 16 vCPUs (AMD EPYC).", "r²SCAN single point (36 atoms, 36 k-points): 11 s on 4 vCPUs (AMD EPYC).", "r²SCAN single point (36 atoms, 120 k-points): 9 s on 16 vCPUs (AMD EPYC).", "r²SCAN single point with band energies (36 atoms, 36 k-points, bands at 55 k-points): 11 s on 16 vCPUs (AMD EPYC).", "r²SCAN single point with band energies, 2 runs (36 atoms, 36 k-points): 14 s (bands at 8 k-points) and 14 s (bands at 7 k-points) on 4 vCPUs (AMD EPYC).", "r²SCAN+SOC single point with band energies (36 atoms, 36 k-points, with a search for the band edges over many further k-points): 22 s on 16 vCPUs (AMD EPYC).", "Together these used 20 vCPU-minutes.", "Of these, the runs added for a study of the band edges with spin–orbit coupling (methods run: r²SCAN, r²SCAN+SOC) used 14 vCPU-minutes.", "A calculation may also rest on runs that weren't added for it."]}}